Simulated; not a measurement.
{"formula": "BaAu5In", "space_group": "R-3m", "property": "orbital make-up of the electronic states", "method": {"name": "r²SCAN, with Löwdin's projections of the states", "program": "our DFT code", "known_error": "In our tests on 61 crystals, our DFT code and VASP agreed within 0.05 eV on a centre and 1 point on a share nine times in ten, but another choice of orbitals often changes a share by 10 to 60% of itself, and typically moves a centre by 0.1 eV, or by 0.3 for an early metal's d and 0.7 for a metal's p."}, "notes": ["Our DFT code projects the states on free atoms' orbitals, made orthogonal by Löwdin's method, and our own script averages over energy, so counts and shares are approximate.", "A shell's centre is the mean energy of the middle 80% of its filled states, over all its element's atoms, and its marks are the means around their 10% and 90% points. Its count includes its share of the bonds, so a formally empty shell has one too.", "Energies are from the Fermi level, and states are counted down to −12 eV, or −17 for Ba 5p, In 5s and In 5p. A shell may have gaps between its marks, so its centre is a mean and needn't be a level. Weight in a distant band can pull a mark far out, and the centre too.", "Densities of states are of both spins, and are converged to about 5%, except beside narrow peaks and in dips. Those at the Fermi level are averaged over about 0.1 eV, so beside a steep edge they take in its tail.", "The rest of the states lies in shells that aren't named, such as most elements' outer s, or in no orbital, as between the atoms. Most metals' empty p shells aren't projected on, so their neighbours' counts and shares take in part of that weight.", "The empty d shell of Ba is projected on for the shares, and not for the counts.", "The d shell of Ba is wide enough to take in part of the neighbours' states, so its weight at the Fermi level can be too high.", "These states are calculated without spin–orbit coupling, which would split Au 5d, Ba 5p and In 5p."], "values": {"filled_shells": {"Ba 5p": {"electrons_per_atom": 6.0, "centre_eV": -13.63, "lower_mark_eV": -13.8, "upper_mark_eV": -12.6}, "Au 5d": {"electrons_per_atom": 9.7, "centre_eV": -4.49, "lower_mark_eV": -6.1, "upper_mark_eV": -3.0}, "In 5s": {"electrons_per_atom": 1.5, "centre_eV": -5.5, "lower_mark_eV": -7.9, "upper_mark_eV": -1.6}, "In 5p": {"electrons_per_atom": 2.5, "centre_eV": -3.01, "lower_mark_eV": -6.7, "upper_mark_eV": -0.3}}, "states_at_the_fermi_level_per_eV_per_atom": 0.28, "mean_states_per_eV_per_atom_in_ranges_from_the_fermi_level": {"−1.5 to 0 eV": 0.29, "−0.3 to 0 eV": 0.28, "0 to 0.3 eV": 0.3, "0 to 1.5 eV": 0.35}, "shares_at_the_fermi_level_percent": {"In 5p": 36, "Au 5d": 20, "Ba 5d": 14, "In 5s": 2, "the rest": 29}, "states_at_the_fermi_level_per_eV_per_atom_of_its_element": {"Ba 5d": 0.27, "Au 5d": 0.078, "In 5s": 0.03, "In 5p": 0.7}}, "structure": {"cell": {"a": 5.657, "c": 33.327}, "sites": [["Ba", "3a", 0, 0, 0], ["Ba", "3b", 0, 0, 0.5], ["Au", "6c", 0, 0, 0.166], ["Au", "6c", 0, 0, 0.3124], ["Au", "18h", 0.1666, 0.8334, 0.7604], ["In", "6c", 0, 0, 0.393]], "relaxed_in": "r²SCAN", "starting_structure": "a calculated one, made by putting other elements into a structure from the Materials Project or the Crystallography Open Database and relaxing it with the learned potential PET-OMat"}, "ground_state": {"method": "r²SCAN", "program": "our DFT code", "energy_above_hull_meV_per_atom": 9, "magnetic_order": "none"}, "notes_on_the_results": {"notes": ["Within 1.5 eV of the Fermi level the density of states, per eV and atom and averaged over about 0.1 eV, is highest (0.42) at the lower end of that range. Within 1.5 eV of the Fermi level it is lowest (0.17) at −1.10 eV."]}, "run_times": {"this_property": ["Our DFT code, r²SCAN single point with density of states, 2 runs (14 atoms, 8×8×8 k-mesh, 14×14×14 k-mesh for the density of states): 69 to 75 s each on 16 vCPUs (AMD EPYC).", "Of these, the runs added for the analysis of the shells (methods run: r²SCAN) used 18 vCPU-minutes.", "Of these, the runs added for the analysis of the Fermi level (methods run: r²SCAN) used 20 vCPU-minutes.", "A calculation may also rest on runs that weren't added for it."]}}